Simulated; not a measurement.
{"formula": "NbCoNiPt", "space_group": "Pmmm", "property": "plasma frequency and Fermi velocity", "method": {"name": "r²SCAN", "program": "The DFT code and BoltzTraP2 26.3.1", "known_error": "In our tests on 28 metals, its plasma frequencies missed the measured ones by 13% in the median and were mostly too high, most of all in the magnets Fe and FeSn, at 1.7 and 2.6 times the measured."}, "notes": ["BoltzTraP2 interpolated the bands from 301 irreducible k-points. The sums over the Fermi surface are at 300 K, without spin–orbit coupling. The plasma frequency is Drude's, unscreened. All electrons are taken to have one mean free path λ, which isn't calculated. Correlations that make electrons heavier are left out.", "These are the figures of the magnetic order that is given, and can change much with that order.", "The remaining notes are on the crystal's structure and ground state.", "r²SCAN puts the magnetic metals Cr, Fe and Co too low in energy beside many of their compounds, so one that has been made can seem unstable, most of all where that element is among its competing phases.", "r²SCAN can give a metal moments that are too large, or that the real one lacks, and can choose the wrong order."], "values": {"plasma_frequency_eV": 3.0, "rms_fermi_velocity_1e5_m_per_s": 4.05, "resistivity_times_mean_free_path_1e-16_ohm_m2": 26.2, "lowest_plasma_frequency_eV": 2.84, "highest_plasma_frequency_eV": 3.1, "resistivity_times_mean_free_path_along_best_axis_1e-16_ohm_m2": 25.6, "resistivity_times_mean_free_path_along_worst_axis_1e-16_ohm_m2": 26.9}, "structure": {"cell": {"a": 3.639, "b": 3.767, "c": 3.879}, "sites": [["Nb", "1a", 0, 0, 0], ["Co", "1f", 0.5, 0.5, 0], ["Ni", "1d", 0.5, 0, 0.5], ["Pt", "1g", 0, 0.5, 0.5]], "relaxed_in": "r²SCAN", "starting_structure": "a calculated one from the Alexandria database"}, "ground_state": {"method": "r²SCAN", "program": "dft", "energy_above_hull_meV_per_atom": 82, "magnetic_order": "antiferromagnetic"}, "notes_on_the_results": {"notes": ["The plasma frequency is 3.10 eV along c, 3.04 along a and 2.84 along b, with a root mean square of 3.00. On their own k-mesh, these sums have 0.28 states per eV and atom at the Fermi level.", "The resistivity times λ is 25.6 × 10⁻¹⁶ Ω m² along b, 26.1 along a and 26.9 along c, with a harmonic mean of 26.2."]}, "run_times": {"this_property": ["r²SCAN single point with band energies, 3 runs (8 atoms, 900 k-points, spin-polarised): from 18 s (bands at 301 k-points) to 32 s (bands at 320 k-points) on 16 vCPUs (AMD EPYC), summing to 71 s.", "BoltzTraP2, band interpolation and Boltzmann transport, 2 runs (8 atoms): 10 s (14 bands, 124 irreducible k-points) and 15 s (16 bands, 301 irreducible k-points) on 4 vCPUs (AMD EPYC).", "Together these used 21 vCPU-minutes."]}}